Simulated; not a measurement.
{"formula": "In3O2F5", "space_group": "Pnma", "property": "spin–orbit splittings at the band edges", "method": {"name": "r²SCAN with spin–orbit coupling", "program": "dft", "known_error": "In our tests on 11 semiconductors with no atom heavier than tellurium, r²SCAN's split-off energies were typically 5% under the measured ones (in Carrier and Wei, arXiv:cond-mat/0403409), while its gaps are usually too narrow, and its spin splittings have had only one test against measurement (Sakano et al., arXiv:1205.3005)."}, "notes": ["The bands, and so the gap, were made self-consistent with spin–orbit coupling, with no atom moved.", "The crystal has an inversion, which with time reversal keeps every level twofold, so no band's spins are split.", "Coordinates of k are in the reciprocal axes of the conventional cell.", "The remaining notes are on the crystal's structure and ground state.", "The gap of an oxide of Zn, Cd, In or tetravalent Sn in r²SCAN is often half the real one."], "structure": {"cell": {"a": 5.444, "b": 16.802, "c": 5.109}, "sites": [["In", "4c", 0.2317, 0.25, 0.0481], ["In", "8d", 0.1665, 0.0961, 0.4598], ["O", "8d", 0.0443, 0.6682, 0.7979], ["F", "4c", 0.0937, 0.25, 0.6574], ["F", "8d", 0.1238, 0.5132, 0.7107], ["F", "8d", 0.1657, 0.6214, 0.3194]], "relaxed_in": "r²SCAN", "starting_structure": "a guess, made by putting other elements into another crystal's structure, and relaxing or resizing it with learned potentials"}, "values": {"r²SCAN_gap_without_the_coupling_eV": 2.11, "r²SCAN_gap_with_the_coupling_eV": 2.11, "valence_top_at": "near k = (0, 0.17, 0.5)", "conduction_bottom_at": "Γ", "valence_spin_splitting_meV": 0, "valence_spin_splitting_coefficient_α_eV_Å": 0, "conduction_spin_splitting_meV": 0, "conduction_spin_splitting_coefficient_α_eV_Å": 0}, "ground_state": {"method": "r²SCAN", "program": "dft", "energy_above_hull_meV_per_atom": 9, "magnetic_order": "none"}, "notes_on_the_results": {"notes": ["Without the coupling, neither edge is a threefold level that lies clear of the other bands, so no split-off energy is given."]}, "run_times": {"this_property": ["r²SCAN+SOC single point with band energies (40 atoms, 18 k-points, with a search for the band edges over many further k-points): 32 s on 16 vCPUs (AMD EPYC)."]}}